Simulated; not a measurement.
{"formula": "Mg2Ni2In", "space_group": "C2/c", "property": "plasma frequency and Fermi velocity", "method": {"name": "r²SCAN", "program": "The DFT code and BoltzTraP2 26.3.1", "known_error": "In our tests on 28 metals, its plasma frequencies missed the measured ones by 13% in the median and were mostly too high, most of all in the magnets Fe and FeSn, at 1.7 and 2.6 times the measured."}, "notes": ["BoltzTraP2 interpolated the bands from 2620 irreducible k-points. The sums over the Fermi surface are at 300 K, without spin–orbit coupling. The plasma frequency is Drude's, unscreened. All electrons are taken to have one mean free path λ, which isn't calculated. Correlations that make electrons heavier are left out."], "values": {"plasma_frequency_eV": 3.62, "rms_fermi_velocity_1e5_m_per_s": 4.96, "resistivity_times_mean_free_path_1e-16_ohm_m2": 20.5, "lowest_plasma_frequency_eV": 2.77, "highest_plasma_frequency_eV": 4.3, "resistivity_times_mean_free_path_along_best_axis_1e-16_ohm_m2": 15.4, "resistivity_times_mean_free_path_along_worst_axis_1e-16_ohm_m2": 29.7}, "structure": {"cell": {"a": 9.232, "b": 4.999, "c": 7.441, "beta": 106.03}, "sites": [["Mg", "8f", 0.1561, 0.1577, 0.1514], ["Ni", "8f", 0.1377, 0.347, 0.5], ["In", "4e", 0, 0.6787, 0.25]], "relaxed_in": "r²SCAN", "starting_structure": "a calculated one from the Alexandria database"}, "ground_state": {"method": "r²SCAN", "program": "dft", "energy_above_hull_meV_per_atom": 53, "magnetic_order": "none"}, "notes_on_the_results": {"notes": ["The plasma frequency is 4.30 eV at 11° from the normal to the ab plane, 3.62 along b and 2.77 at 11° from a, with a root mean square of 3.62. On their own k-mesh, these sums have 0.34 states per eV and atom at the Fermi level.", "The resistivity times λ is 15.4 × 10⁻¹⁶ Ω m² at 14° from the normal to the ab plane, 21.0 along b and 29.7 at 14° from a, with a harmonic mean of 20.5."]}, "run_times": {"this_property": ["r²SCAN single point with band energies, 8 runs (10 atoms, 300 k-points): from 12 s (bands at 137 k-points) to 35 s (bands at 1,310 k-points) on 16 vCPUs (AMD EPYC), summing to 3.0 min.", "BoltzTraP2, band interpolation and Boltzmann transport, 4 runs (10 atoms, 6 bands): from 5 s (137 irreducible k-points) to 26 s (2,620 irreducible k-points) on 4 vCPUs (AMD EPYC), summing to 44 s.", "Together these used 51 vCPU-minutes."]}}